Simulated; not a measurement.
{"series": "Capture at the (-2/-3) level of v_Ga in β-Ga₂O₃, alone and with a neighbouring defect", "what_changes": "the neighbour", "about": "These values are gathered from the members' own records, and the series may have further members that aren't given here. A pair of members is compared in the methods that have both. The methods disagree on it if two put it in opposite orders, each by more than any stated margin, and it's otherwise too close to tell if one is within that margin. Signs are counted likewise. A percentage is null where the mean size is within the margin. Agreement between methods doesn't show that they're right.", "quantities": [{"quantity": "the level above the valence band, in eV", "methods_and_checks": ["DFT, in supercells of 120 to 224 sites, with the screened hybrid HSE06, r²SCAN with 1/ε∞ of exact exchange (DD-r²SCAN), the middle-range hybrid HISS and plain r²SCAN. Each has its own band edges and its own curves, along the line between the two charges' minima. A small v is a vacancy. HSE06's levels passed their lab check, missing 55 measured ones, mostly in Si, Ge and GaN, by 0.13 eV on average (10% of the gap), while HISS's and r²SCAN's failed it. HSE06's differences within a host missed by 0.14 eV, nearly their own mean size, its only three in oxides were about 0.4 eV too shallow, and no gate oxide or silicon nitride was checked."], "members": [{"member": "Be_Ga–v_Ga", "note": "It lies on site 1 of Ga's 2 kinds (4 O at a mean 1.84 Å in the crystal) and site 1 of Ga's 2 kinds (4 O at a mean 1.84 Å in the crystal). Its own record has further notes.", "HSE06": 2.42, "DD-r²SCAN": 3.28, "HISS": 3.12, "r²SCAN": 1.56}, {"member": "N_O–v_Ga", "note": "It lies on site 1 of Ga's 2 kinds (4 O at a mean 1.84 Å in the crystal) and site 3 of O's 3 kinds (3 Ga at a mean 1.87 Å in the crystal). -2 is never the stable charge. Its own record has further notes.", "HSE06": 2.97, "DD-r²SCAN": 3.39, "HISS": 3.45, "r²SCAN": 1.9}, {"member": "S_O–v_Ga", "note": "It lies on site 1 of Ga's 2 kinds (4 O at a mean 1.84 Å in the crystal) and site 1 of O's 3 kinds (3 Ga at a mean 1.91 Å in the crystal). -2 is never the stable charge.", "HSE06": 2.95, "DD-r²SCAN": 3.71, "HISS": 3.63, "r²SCAN": 2.19}, {"member": "In_Ga–v_Ga", "note": "It lies on site 1 of Ga's 2 kinds (4 O at a mean 1.84 Å in the crystal) and site 2 of Ga's 2 kinds (6 O at a mean 2.00 Å in the crystal). Its own record has further notes.", "HSE06": 2.3, "DD-r²SCAN": 3.14, "HISS": 2.97, "r²SCAN": 1.44}], "agreement": {"margin": 0.03, "all methods": {"on_each_member's_sign": {"agree": 4, "disagree": 0}, "on_each_pair's_order": {"agree": 5, "disagree": 0, "too_close_to_tell": 1}}, "DD-r²SCAN against HSE06": {"on_each_member's_sign": {"agree": 4, "disagree": 0}, "on_each_pair's_order": {"agree": 5, "disagree": 0, "too_close_to_tell": 1}, "mean_absolute_difference_as_percent_of_the_mean_size": 27.1, "mean_absolute_difference_in_changes_between_members_as_percent_of_their_mean_size": 55.1}, "HISS against HSE06": {"on_each_member's_sign": {"agree": 4, "disagree": 0}, "on_each_pair's_order": {"agree": 5, "disagree": 0, "too_close_to_tell": 1}, "mean_difference": 0.633, "mean_absolute_difference_as_percent_of_the_mean_size": 23.8, "mean_absolute_difference_in_changes_between_members_as_percent_of_their_mean_size": 26.4}, "r²SCAN against HSE06": {"on_each_member's_sign": {"agree": 4, "disagree": 0}, "on_each_pair's_order": {"agree": 5, "disagree": 0, "too_close_to_tell": 1}, "mean_difference": -0.888, "mean_absolute_difference_as_percent_of_the_mean_size": 33.4, "mean_absolute_difference_in_changes_between_members_as_percent_of_their_mean_size": 36.6}}}, {"quantity": "the mean of the two charges' relaxation energies, in eV", "methods_and_checks": ["DFT, in supercells of 120 to 224 sites, with the screened hybrid HSE06, r²SCAN with 1/ε∞ of exact exchange (DD-r²SCAN), the middle-range hybrid HISS and plain r²SCAN. Each has its own band edges and its own curves, along the line between the two charges' minima. A small v is a vacancy. These missed their lab check: 20 in HSE06, mostly in GaN, were too large by 0.17 eV on average (53% of their mean), as an offset and not a factor, though changes within a host were good to 28%."], "members": [{"member": "Be_Ga–v_Ga", "note": "It lies on site 1 of Ga's 2 kinds (4 O at a mean 1.84 Å in the crystal) and site 1 of Ga's 2 kinds (4 O at a mean 1.84 Å in the crystal). Its own record has further notes.", "HSE06": 1.26, "DD-r²SCAN": 1.36, "HISS": 1.42, "r²SCAN": 0.85}, {"member": "N_O–v_Ga", "note": "It lies on site 1 of Ga's 2 kinds (4 O at a mean 1.84 Å in the crystal) and site 3 of O's 3 kinds (3 Ga at a mean 1.87 Å in the crystal). -2 is never the stable charge. Its own record has further notes. HSE06's, DD-r²SCAN's, HISS's and r²SCAN's rest on an extended curve.", "DD-r²SCAN": 3.44, "HISS": 3.72}, {"member": "S_O–v_Ga", "note": "It lies on site 1 of Ga's 2 kinds (4 O at a mean 1.84 Å in the crystal) and site 1 of O's 3 kinds (3 Ga at a mean 1.91 Å in the crystal). -2 is never the stable charge.", "HSE06": 1.0, "DD-r²SCAN": 1.03, "HISS": 1.05}, {"member": "In_Ga–v_Ga", "note": "It lies on site 1 of Ga's 2 kinds (4 O at a mean 1.84 Å in the crystal) and site 2 of Ga's 2 kinds (6 O at a mean 2.00 Å in the crystal). Its own record has further notes.", "HSE06": 1.26, "DD-r²SCAN": 1.35, "HISS": 1.41, "r²SCAN": 0.98}]}, {"quantity": "the classical barrier to capturing an electron, in eV, where the level is in the gap and the curves give one under 2.5", "methods_and_checks": ["DFT, in supercells of 120 to 224 sites, with the screened hybrid HSE06, r²SCAN with 1/ε∞ of exact exchange (DD-r²SCAN), the middle-range hybrid HISS and plain r²SCAN. Each has its own band edges and its own curves, along the line between the two charges' minima. A small v is a vacancy. These missed their lab check: half of 16 in HSE06 were 0.12 to 2.3 eV where the measured activation energy is under 0.09, so a high one doesn't show that the real capture is slow."], "members": [{"member": "Be_Ga–v_Ga", "note": "It lies on site 1 of Ga's 2 kinds (4 O at a mean 1.84 Å in the crystal) and site 1 of Ga's 2 kinds (4 O at a mean 1.84 Å in the crystal). Its own record has further notes. HSE06's rests on an extended curve.", "HSE06": 0.05}, {"member": "N_O–v_Ga", "note": "It lies on site 1 of Ga's 2 kinds (4 O at a mean 1.84 Å in the crystal) and site 3 of O's 3 kinds (3 Ga at a mean 1.87 Å in the crystal). -2 is never the stable charge. Its own record has further notes. HSE06's rests on an extended curve."}, {"member": "S_O–v_Ga", "note": "It lies on site 1 of Ga's 2 kinds (4 O at a mean 1.84 Å in the crystal) and site 1 of O's 3 kinds (3 Ga at a mean 1.91 Å in the crystal). -2 is never the stable charge.", "HSE06": 0.02, "r²SCAN": 0.0}, {"member": "In_Ga–v_Ga", "note": "It lies on site 1 of Ga's 2 kinds (4 O at a mean 1.84 Å in the crystal) and site 2 of Ga's 2 kinds (6 O at a mean 2.00 Å in the crystal). Its own record has further notes.", "HSE06": 0.07, "r²SCAN": 0.04}]}, {"quantity": "the classical barrier to capturing a hole, in eV, where the level is in the gap and the curves give one under 2.5", "methods_and_checks": ["DFT, in supercells of 120 to 224 sites, with the screened hybrid HSE06, r²SCAN with 1/ε∞ of exact exchange (DD-r²SCAN), the middle-range hybrid HISS and plain r²SCAN. Each has its own band edges and its own curves, along the line between the two charges' minima. A small v is a vacancy. These missed their lab check: half of 16 in HSE06 were 0.12 to 2.3 eV where the measured activation energy is under 0.09, so a high one doesn't show that the real capture is slow."], "members": [{"member": "Be_Ga–v_Ga", "note": "It lies on site 1 of Ga's 2 kinds (4 O at a mean 1.84 Å in the crystal) and site 1 of Ga's 2 kinds (4 O at a mean 1.84 Å in the crystal). Its own record has further notes. HSE06's, DD-r²SCAN's and HISS's rest on an extended curve."}, {"member": "N_O–v_Ga", "note": "It lies on site 1 of Ga's 2 kinds (4 O at a mean 1.84 Å in the crystal) and site 3 of O's 3 kinds (3 Ga at a mean 1.87 Å in the crystal). -2 is never the stable charge. Its own record has further notes. HSE06's is not found, as the level stops moving."}, {"member": "S_O–v_Ga", "note": "It lies on site 1 of Ga's 2 kinds (4 O at a mean 1.84 Å in the crystal) and site 1 of O's 3 kinds (3 Ga at a mean 1.91 Å in the crystal). -2 is never the stable charge. HSE06's, DD-r²SCAN's, HISS's and r²SCAN's rest on an extended curve."}, {"member": "In_Ga–v_Ga", "note": "It lies on site 1 of Ga's 2 kinds (4 O at a mean 1.84 Å in the crystal) and site 2 of Ga's 2 kinds (6 O at a mean 2.00 Å in the crystal). Its own record has further notes. HSE06's, DD-r²SCAN's and HISS's rest on an extended curve."}]}]}